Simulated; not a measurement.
{"formula": "Ag2SnSiTe4", "space_group": "Fmm2", "property": "Seebeck coefficient against doping and temperature", "of": {"carriers": "electrons"}, "method": {"name": "Boltzmann equation at a constant relaxation time, on HSE06's bands with spin–orbit coupling, as our own script fitted them to its levels and r²SCAN's", "program": "The DFT code and BoltzTraP2 26.3.1", "known_error": "In our tests on 16 doped crystals with gaps under 1 eV in r²SCAN, it missed 66 measured coefficients by 20 μV/K in the median, and nine in ten by under 70."}, "notes": ["BoltzTraP2 interpolated the bands from 651 k-points that symmetry leaves distinct, and misses further points near the edges by about 1 meV.", "Each mass is that of one parabolic band with as many electrons and the same conductivity or Seebeck coefficient. Those are of the electrons alone, and count the undoped crystal's own among them.", "The values without an axis are for grains of all orientations side by side.", "While one sign of carrier conducts, the coefficient depends on how the relaxation time changes with energy, and not on its length. The second set of values has scattering in proportion to the density of states, which in doped crystals missed measurements by more, nearly always falling short, and sometimes had the wrong sign.", "Doping only moves the Fermi level in the static crystal's bands, which is crude at 10²¹ per cm³. Phonon drag and polarons are left out, and whether the crystal can be so doped or so heated isn't calculated.", "The remaining notes are on the crystal's structure and ground state.", "r²SCAN+rVV10 puts Cu's and Ag's filled d levels too high, so such a compound's gap is typically 0.6 to 1.1 eV too narrow, and can close."], "caution": "Some of these results are doubtful; see the notes after them.", "values": {"net_doping_per_cm3": [1e+18, 1e+19, 1e+20, 1e+21], "seebeck_coefficient_microvolt_per_K": {"300 K": [-303, -128, -41, null], "600 K": [-401, -215, -104, null], "900 K": [-313, -300, -177, null]}, "seebeck_coefficient_with_scattering_by_density_of_states_microvolt_per_K": {"300 K": [-252, -84, -6, null], "600 K": [-337, -151, -16, null], "900 K": [-356, -202, -44, null]}, "seebeck_coefficient_by_axis_microvolt_per_K": {"a": {"300 K": [-306, -132, -45, null], "600 K": [-407, -220, -97, null], "900 K": [-371, -292, -150, null]}, "b": {"300 K": [-298, -122, -34, null], "600 K": [-394, -212, -147, null], "900 K": [-183, -344, -267, null]}, "c": {"300 K": [-300, -126, -35, null], "600 K": [-394, -207, -84, null], "900 K": [-329, -276, -141, null]}}, "conductivity_over_relaxation_time_1e18_per_ohm_m_s": {"300 K": [0.13, 1.2, 9.4, null], "600 K": [0.12, 1.1, 8.9, null], "900 K": [0.15, 0.99, 8.2, null]}, "conductivity_over_relaxation_time_by_axis_1e18_per_ohm_m_s": {"a": {"300 K": [0.2, 1.9, 17, null], "600 K": [0.18, 1.8, 15, null], "900 K": [0.23, 1.6, 13, null]}, "b": {"300 K": [0.081, 0.75, 4.8, null], "600 K": [0.07, 0.67, 5.1, null], "900 K": [0.12, 0.65, 6.3, null]}, "c": {"300 K": [0.1, 0.96, 6.7, null], "600 K": [0.09, 0.86, 6.2, null], "900 K": [0.11, 0.72, 5.3, null]}}, "undoped_seebeck_coefficient_microvolt_per_K": {"600 K": -83, "900 K": -67}, "undoped_seebeck_coefficient_with_scattering_by_density_of_states_microvolt_per_K": {"600 K": -548, "900 K": -373}, "undoped_seebeck_coefficient_by_axis_microvolt_per_K": {"a": {"600 K": -309, "900 K": -216}, "b": {"600 K": 287, "900 K": 182}, "c": {"600 K": -177, "900 K": -136}}, "undoped_conductivity_over_relaxation_time_1e18_per_ohm_m_s": {"600 K": 0.0058, "900 K": 0.1}, "undoped_conductivity_over_relaxation_time_by_axis_1e18_per_ohm_m_s": {"a": {"600 K": 0.0076, "900 K": 0.14}, "b": {"600 K": 0.0057, "900 K": 0.1}, "c": {"600 K": 0.0041, "900 K": 0.07}}, "undoped_carriers_of_each_sign_per_cm3": {"600 K": 3.1e+16, "900 K": 6.5e+17}, "fermi_level_above_the_conduction_band_bottom_eV": {"300 K": [-0.02, 0.06, 0.28, null], "600 K": [-0.11, 0.03, 0.25, null], "900 K": [-0.2, -0.04, 0.2, null]}, "conductivity_mass_in_electron_masses": {"300 K": [0.22, 0.23, 0.3, null], "600 K": [0.25, 0.25, 0.32, null], "900 K": [0.28, 0.29, 0.34, null]}, "seebeck_mass_in_electron_masses": {"300 K": [0.22, 0.23, 0.3, null], "600 K": [0.24, 0.25, 0.4, null], "900 K": [0.33, 0.35, 0.56, null]}, "highest_power_factor_over_relaxation_time_1e10_W_per_m_K2_s": {"300 K": 18, "600 K": 58, "900 K": 87}, "doping_at_that_power_factor_per_cm3": {"300 K": 6e+20, "600 K": 8e+20, "900 K": 1e+21}, "seebeck_coefficient_at_that_power_factor_microvolt_per_K": {"300 K": -66, "600 K": -107, "900 K": -122}, "with_a_coefficient_of_at_least_100_microvolt_per_K": {"highest_power_factor_over_relaxation_time_1e10_W_per_m_K2_s": {"300 K": 2.0}, "doping_at_that_power_factor_per_cm3": {"300 K": 1e+19}, "seebeck_coefficient_at_that_power_factor_microvolt_per_K": {"300 K": -131}}, "gap_of_these_bands_eV": 0.7}, "structure": {"cell": {"a": 8.393, "b": 10.128, "c": 11.712}, "sites": [["Ag", "8b", 0.25, 0.25, 0], ["Sn", "4a", 0, 0, 0.2207], ["Si", "4a", 0, 0, 0.7647], ["Te", "8c", 0, 0.2112, 0.6557], ["Te", "8d", 0.2421, 0, 0.8972]], "relaxed_in": "r²SCAN+rVV10", "starting_structure": "a calculated one from the Alexandria database"}, "ground_state": {"method": "r²SCAN+rVV10", "program": "dft", "energy_above_hull_meV_per_atom": 71, "magnetic_order": "none"}, "notes_on_the_results": {"notes": ["The bands are r²SCAN's, corrected by a fit to HSE06's own levels at 37 k-points. Near the edges the fit misses a point that is left out of it by about 4 meV, on average.", "The bands have a gap of 0.70 eV, against a gap of 0.42 eV in r²SCAN with spin–orbit coupling. HSE06 was made self-consistent on a thin k-mesh, which can widen a narrow gap by about 0.05 eV.", "Within 0.3 eV of their bottom, the conduction bands have minima at the zone-boundary point k = (1, 0, 0) (one valley). Here k is in the reciprocal axes of the conventional cell. Valleys with a barrier of under 15 meV between them count as one.", "The undoped crystal's own electrons and holes change the coefficient by 10 μV/K or more up to 10¹⁸ per cm³ at 900 K, and the second set's often at heavier doping and lower temperature too. Those values hang on the gap, and on giving electrons and holes the same relaxation time.", "The undoped values hang on the gap, and the coefficient above all on the assumption that electrons and holes have the same relaxation time. At 600 K they hold only for a perfect crystal, since a real one's defects can outnumber so few carriers. At 300 K the gap is too wide for the sums to give them.", "A null Seebeck coefficient at one doping is where the Fermi level would lie over 0.5 eV beyond the gap, which wasn't calculated.", "The highest power factor is sought among the dopings of 10¹⁷ to 10²¹ per cm³ that give the coefficient the carriers' own sign, and leave the Fermi level within 0.5 eV of the gap. At 300, 600 and 900 K it is still rising at one of those limits. At 300 K its coefficient is under 100 μV/K in size, so the carriers' own conduction of heat would leave a poor thermoelectric."]}, "run_times": {"this_property": ["r²SCAN single point, 2 runs (8 atoms): 12 s (36 k-points) and 27 s (192 k-points) on 4 vCPUs (AMD EPYC).", "r²SCAN single point with band energies, 2 runs (8 atoms, 105 k-points): 20 s (bands at 15 k-points) and 49 s (bands at 95 k-points) on 4 vCPUs (AMD EPYC).", "r²SCAN+SOC single point with band energies, 11 runs (8 atoms, 72 k-points): from 7 s (bands at 9 k-points) to 2.1 min (bands at 116 k-points) on 16 vCPUs, summing to 7.9 min.", "Gaussian-process model of a hybrid's correction to the bands, 3 runs: 2 s each on 4 vCPUs (AMD EPYC), summing to 6 s.", "HSE06+SOC single point with band energies, 2 runs (8 atoms, 16 k-points, light settings): 4.2 min (bands at 18 k-points) and 4.9 min (bands at 12 k-points) on 16 vCPUs (Intel Xeon).", "BoltzTraP2, band interpolation and Boltzmann transport (8 atoms, 12 bands, 651 irreducible k-points): 17 s on 4 vCPUs (AMD EPYC).", "BoltzTraP2, band interpolation and search for valleys (8 atoms, 12 bands, 651 irreducible k-points): 14 s on 4 vCPUs (AMD EPYC).", "Together these used 4.7 vCPU-hours."]}}